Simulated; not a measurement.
{"formula": "YZrFe6B4", "space_group": "Pmmm", "property": "plasma frequency and Fermi velocity", "method": {"name": "r²SCAN", "program": "The DFT code and BoltzTraP2 26.3.1", "known_error": "In our tests on 28 metals, its plasma frequencies missed the measured ones by 13% in the median and were mostly too high, most of all in the magnets Fe and FeSn, at 1.7 and 2.6 times the measured."}, "notes": ["BoltzTraP2 interpolated the bands from 660 irreducible k-points. The sums over the Fermi surface are at 300 K, without spin–orbit coupling. The plasma frequency is Drude's, unscreened. All electrons are taken to have one mean free path λ, which isn't calculated. Correlations that make electrons heavier are left out.", "These are the figures of the magnetic order that is given, and can change much with that order.", "The remaining notes are on the crystal's structure and ground state.", "r²SCAN puts the magnetic metals Cr, Fe and Co too low in energy beside many of their compounds, so one that has been made can seem unstable, most of all where that element is among its competing phases.", "r²SCAN can give a metal moments that are too large, or that the real one lacks, and can choose the wrong order."], "structure": {"cell": {"a": 3.241, "b": 4.872, "c": 8.416}, "sites": [["Y", "1a", 0, 0, 0], ["Zr", "1g", 0, 0.5, 0.5], ["Fe", "1d", 0.5, 0, 0.5], ["Fe", "1f", 0.5, 0.5, 0], ["Fe", "4v", 0.5, 0.2522, 0.2555], ["B", "2q", 0, 0, 0.3397], ["B", "2r", 0, 0.5, 0.1719]], "relaxed_in": "r²SCAN", "starting_structure": "a calculated one, made by putting other elements into a structure from the Materials Project or the Crystallography Open Database and relaxing it with the learned potential PET-OMat"}, "values": {"plasma_frequency_eV": 4.19, "rms_fermi_velocity_1e5_m_per_s": 3.9, "resistivity_times_mean_free_path_1e-16_ohm_m2": 12.8, "lowest_plasma_frequency_eV": 3.05, "highest_plasma_frequency_eV": 5.83, "resistivity_times_mean_free_path_along_best_axis_1e-16_ohm_m2": 7.97, "resistivity_times_mean_free_path_along_worst_axis_1e-16_ohm_m2": 18.4, "spin_polarisation_of_current_percent": 36}, "ground_state": {"method": "r²SCAN", "program": "dft", "energy_above_hull_meV_per_atom": 170, "magnetic_order": "ferromagnetic"}, "notes_on_the_results": {"notes": ["The plasma frequency is 5.83 eV along a, 3.06 along b and 3.05 along c, with a root mean square of 4.19.", "The resistivity times λ is 7.97 × 10⁻¹⁶ Ω m² along a, 18.1 along b and 18.4 along c, with a harmonic mean of 12.8.", "The mean plasma frequency is 3.46 eV for the majority spin and 2.37 eV for the minority spin, which add in squares. In these sums the two spins have 0.13 and 0.36 states per eV and atom, with root-mean-square velocities of 6.23 and 2.57 × 10⁵ m/s. With one relaxation time, the current's spin polarisation is 36%, in favour of the majority spin."]}, "run_times": {"this_property": ["r²SCAN single point with band energies, 6 runs (12 atoms, 672 k-points, spin-polarised): from 20 s (bands at 108 k-points) to 34 s (bands at 320 k-points) on 16 vCPUs (AMD EPYC), summing to 2.6 min.", "BoltzTraP2, band interpolation and Boltzmann transport, 3 runs (12 atoms): from 9 s (18 bands, 108 irreducible k-points) to 11 s (20 bands, 660 irreducible k-points) on 4 vCPUs (AMD EPYC), summing to 31 s.", "Together these used 44 vCPU-minutes."]}}